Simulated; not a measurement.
{"material": "Ti₂Ga₃ on ZnO(0001)", "family": "contacts to zinc oxide and gallium oxide", "design": {"semiconductor": "ZnO", "face": "(0001)", "contact": "Ti2Ga3"}, "name": "Ti₂Ga₃ on ZnO(0001)", "semiconductor": "ZnO", "semiconductor_face": "(0001)", "contact": "Ti2Ga3", "contact_structure": "relaxed from COD 1522704", "contact_space_group": "P4/m", "spin": "none, so any magnetic order is left out", "terminating_element": null, "segregated_element": null, "method": "Periodic cells of alternating semiconductor and contact, each with two interfaces and its own orientation of the contact, which takes the strain. The learned potential PET-MAD chose each cell's endings and arrangement. Our DFT code then relaxed all but the semiconductor's middle in r²SCAN (PAW, 480 eV). A barrier joins r²SCAN's Fermi level to the bulk's HSE06 band edges through the electrostatic potential in that middle, with spin–orbit coupling in the valence edge. It is the named face's, and the interface energy is the mean of that face's and the opposite one's. The interface energy is against the bulk semiconductor and the strained contact, whose strain energy is the learned potential's, at the chemical potentials given, which are in the middle of any range that is left free, and against the pure element for any added atoms. That with no reservoir has each cell at the potentials that favour it least, of those that the two crystals allow. A relaxation has settled once its forces are under 0.12 eV/Å and the next step promises under 0.03 eV, or once they are under 0.35 eV/Å and two steps have gained under 0.03 eV.", "check_against_measurements": {"summary": "This method failed its comparison with measurements on such contacts. Against published electron barriers of 28 contacts on ZnO and β-Ga₂O₃, it was 0.57 eV off (root mean square), and 0.28 eV too low on average. The difference between two contacts was 0.75 eV off, which is worse than the 0.25 eV of predicting none, as it makes barriers vary with the metal far more than measured ones do. Compounds and interface energies are unchecked. That comparison came before the search was made to favour stoichiometric faces, and a rerun of most of its cases was still worse than predicting none. The calculated gaps of ZnO and β-Ga₂O₃ are only 2.50 and 4.19 eV, against a measured 3.35 (as quoted in Allen's thesis, University of Canterbury, 2008) and 4.88 (as quoted by Mock et al., Physical Review B 96, 245205, 2017), so hole barriers are probably too low. So these values are this method's, and aren't known to be a real contact's.", "properties": {}}, "notes": ["on this polar face the barrier is rough, as the potential's slope in the semiconductor's middle is followed in a straight line to the face", "every interface is clean and at 0 K; the search lets the outer 3 to 4 Å of each crystal mix, which for a reactive metal can take up most or all of the contact, as that may be only 11 Å thick", "the search is short and can miss the lowest arrangement, and the barriers have no image lowering or band bending", "the k-mesh is shifted to leave out the zone's centre, so states at a band's very edge aren't sampled; a negative barrier means that the Fermi level lies in the band, and its size is rough", "VASP supplied the band edges' small steps from the k-mesh to the true extrema, and the spin–orbit shift", "in choosing the cells, any more or less O than a stoichiometric face has was priced at whichever end of the semiconductor's range of chemical potentials favours it least", "the search could add or remove outer atoms, so the element that meets the contact needn't be the one that usually ends this face"], "caution": "Some of these results are doubtful; see the notes after them.", "electron_barrier_eV": -0.85, "hole_barrier_eV": 3.34, "hse06_band_gap_eV": 2.5, "interface_energy_J_per_m2": -1.65, "interface_energy_with_no_reservoir_J_per_m2": 0.61, "values_are": "means over the cells", "cells_without_a_result": 0, "barrier_standard_error_eV": 0.27, "barrier_standard_error_is": "from the 0.27 eV by which such a contact's cells usually scatter", "chemical_potentials_against_the_elements_eV": {"Zn": -1.64, "O": -1.64, "Ti": -0.64, "Ga": -0.43}, "cells": [{"contact_face": "(100)", "contact_strains_percent": [3.8, -5.9], "area_angstrom2": 72.7, "formula": "Ga45O72Ti39Zn63", "electron_barrier_eV": -0.85, "hole_barrier_eV": 3.34, "interface_energy_J_per_m2": -1.65, "rough_electron_barrier_at_the_opposite_face_eV": 0.31, "depth_of_the_deepest_atom_whose_bonding_differs_from_the_bulks_angstrom": 5.2, "k_mesh": [4, 2, 1], "largest_force_eV_per_angstrom": 0.153, "relaxation_settled": true, "thickest_mixed_layer_angstrom": 1.5, "contact_atoms": 84, "contact_atoms_over_3.6_angstrom_from_the_semiconductors": 55, "structure_from_the_learned_potential": {"lattice_angstrom": [[6.478, 0.0, 0.0], [0.0, 11.219, 0.0], [-0.553, -4.076, 40.942]], "species": ["Ga", "Ga", "Ga", "Ti", "Ti", "Ti", "Ga", "Ga", "Ga", "Ti", "Ti", "Ti", "Ga", "Ga", "Ga", "Ti", "Ti", "Ti", "O", "O", "O", "Ti", "O", "O", "O", "O", "O", "Zn", "Zn", "Zn", "Zn", "Zn", "Zn", "Zn", "O", "O", "O", "O", "O", "O", "O", "O", "Zn", "Zn", "Zn", "Zn", "Zn", "Zn", "Zn", "Zn", "O", "O", "O", "O", "O", "O", "O", "O", "Zn", "Zn", "Zn", "Zn", "Zn", "Zn", "Zn", "Zn", "O", "O", "O", "O", "O", "O", "O", "O", "Zn", "Zn", "Zn", "Zn", "Zn", "Zn", "Zn", "Zn", "O", "O", "O", "O", "O", "O", "O", "O", "Zn", "Zn", "Zn", "Zn", "Zn", "Zn", "Zn", "Zn", "O", "O", "O", "O", "O", "O", "O", "O", "Zn", "Zn", "Zn", "Zn", "Zn", "Zn", "Zn", "Zn", "O", "O", "O", "O", "O", "O", "O", "O", "Zn", "Zn", "Zn", "Zn", "Zn", "Zn", "Zn", "Zn", "Zn", "Zn", "Zn", "O", "O", "O", "O", "Zn", "O", "Zn", "Zn", "Zn", "O", "Zn", "O", "O", "O", "O", "O", "Ti", "Ti", "O", "Ti", "Ti", "O", "O", "O", "O", "Ti", "Ga", "Ti", "Ga", "Ga", "Ti", "Ti", "Ga", "Ga", "Ga", "Ga", "Ti", "Ti", "Ti", "Ga", "Ga", "Ti", "Ti", "Ti", "Ga", "Ga", "Ga", "Ga", "Ga", "Ga", "Ga", "Ga", "Ga", "Ti", "Ti", "Ti", "Ga", "Ga", "Ga", "Ti", "Ti", "Ti", "Ga", "Ga", "Ga", "Ti", "Ti", "Ti", "Ga", "Ga", "Ga", "Ti", "Ti", "Ti", "Ga", "Ga", "Ga", "Ga", "Ga", "Ga", "Ga", "Ga", "Ga", "Ti", "Ti", "Ti"], "cartesian_positions_angstrom": [[4.3, 5.92, -15.864], [4.317, 9.649, -15.743], [4.284, 2.139, -15.767], [6.265, 4.007, -15.387], [6.307, 7.79, -15.356], [6.278, 0.294, -15.296], [1.713, 5.904, -14.746], [1.751, 2.166, -14.668], [1.699, 9.642, -14.463], [3.512, 4.109, -13.895], [3.598, 7.762, -13.754], [3.511, 0.254, -13.654], [5.47, 5.884, -13.63], [5.553, 9.632, -13.459], [5.336, 2.213, -13.463], [0.766, 4.032, -12.446], [0.967, 7.414, -12.31], [0.644, 0.67, -12.234], [2.686, 4.12, -12.176], [2.79, 7.454, -12.119], [2.615, 0.517, -11.934], [3.127, 2.385, -11.508], [0.645, 5.689, -11.397], [1.056, 2.461, -11.266], [0.716, 8.594, -10.949], [6.065, 0.113, -10.873], [4.61, 3.05, -10.634], [3.675, 7.379, -10.233], [4.679, 9.993, -10.173], [2.192, 9.634, -10.054], [4.48, 4.941, -9.979], [2.063, 5.414, -9.958], [6.004, 1.904, -9.938], [5.982, 7.429, -9.892], [1.66, 10.243, -8.272], [1.613, 4.715, -8.196], [4.911, 10.28, -8.214], [6.445, 1.883, -8.113], [3.23, 1.86, -8.243], [4.86, 4.68, -8.078], [0.003, 7.458, -8.05], [3.214, 7.502, -8.12], [1.666, 2.792, -7.614], [3.261, 0.049, -7.596], [0.061, 11.189, -7.57], [4.75, 2.781, -7.484], [1.617, 8.422, -7.459], [4.817, 8.456, -7.451], [0.007, 5.564, -7.442], [3.242, 5.65, -7.418], [0.019, -0.003, -5.591], [3.246, 11.213, -5.6], [1.618, 2.805, -5.604], [6.48, 5.605, -5.499], [4.849, 2.796, -5.522], [3.231, 5.612, -5.487], [1.613, 8.427, -5.514], [4.855, 8.429, -5.51], [4.868, 10.317, -4.911], [1.634, 10.307, -4.906], [6.487, 1.868, -4.928], [4.857, 4.656, -4.889], [3.216, 1.857, -4.918], [1.615, 4.638, -4.892], [6.473, 7.481, -4.893], [3.233, 7.492, -4.885], [4.858, 10.284, -2.929], [1.619, 10.284, -2.929], [6.478, 1.87, -2.929], [4.858, 4.675, -2.929], [3.239, 1.87, -2.929], [1.619, 4.675, -2.929], [6.478, 7.48, -2.929], [3.239, 7.48, -2.929], [0.0, 0.0, -2.296], [3.239, 11.219, -2.296], [1.619, 2.805, -2.296], [6.478, 5.61, -2.296], [4.858, 2.805, -2.296], [3.239, 5.61, -2.296], [1.619, 8.415, -2.296], [4.858, 8.415, -2.296], [0.0, 0.0, -0.316], [3.239, 11.219, -0.316], [1.619, 2.805, -0.316], [6.478, 5.61, -0.316], [4.858, 2.805, -0.316], [3.239, 5.61, -0.316], [1.619, 8.415, -0.316], [4.858, 8.415, -0.316], [4.858, 10.284, 0.316], [1.619, 10.284, 0.316], [6.478, 1.87, 0.316], [4.858, 4.675, 0.316], [3.239, 1.87, 0.316], [1.619, 4.675, 0.316], [6.478, 7.48, 0.316], [3.239, 7.48, 0.316], [4.858, 10.284, 2.296], [1.619, 10.284, 2.296], [6.478, 1.87, 2.296], [4.858, 4.675, 2.296], [3.239, 1.87, 2.296], [1.619, 4.675, 2.296], [6.478, 7.48, 2.296], [3.239, 7.48, 2.296], [0.0, 0.0, 2.929], [3.239, 11.219, 2.929], [1.619, 2.805, 2.929], [6.478, 5.61, 2.929], [4.858, 2.805, 2.929], [3.239, 5.61, 2.929], [1.619, 8.415, 2.929], [4.858, 8.415, 2.929], [0.011, -0.04, 4.878], [3.208, 11.251, 4.989], [1.547, 2.808, 4.94], [6.485, 5.598, 4.94], [4.812, 2.824, 4.904], [3.263, 5.588, 4.955], [1.657, 8.409, 4.929], [4.893, 8.434, 4.935], [4.836, 10.309, 5.303], [1.605, 10.255, 5.551], [6.425, 1.862, 5.642], [4.877, 4.667, 5.696], [3.176, 1.932, 5.539], [1.626, 4.663, 5.567], [6.511, 7.473, 5.506], [3.278, 7.474, 5.507], [-0.204, 5.488, 7.818], [6.34, 0.408, 7.571], [3.529, 5.61, 7.849], [0.069, 7.453, 7.506], [3.395, 7.566, 7.502], [3.258, 2.034, 7.595], [1.458, 10.326, 7.568], [5.089, 2.908, 7.6], [1.698, 4.839, 7.649], [1.7, 8.369, 8.071], [3.014, 0.163, 8.101], [5.022, 8.41, 8.233], [4.818, 10.446, 8.223], [1.891, 3.095, 8.502], [4.878, 5.876, 9.34], [-0.036, 2.53, 8.984], [2.009, 8.332, 10.04], [2.866, 11.008, 10.117], [5.843, 9.016, 10.241], [4.757, 10.586, 10.279], [5.096, 5.719, 11.082], [2.135, 2.898, 10.583], [0.427, 2.331, 10.746], [1.331, 9.985, 10.697], [4.003, 7.119, 12.081], [6.435, 0.345, 10.733], [6.028, 3.995, 11.288], [0.197, 6.691, 11.518], [2.008, 7.346, 11.645], [2.893, 4.332, 11.846], [5.63, 8.339, 12.078], [3.697, 1.699, 12.622], [3.598, 10.008, 12.551], [5.648, 3.386, 13.021], [5.881, 11.417, 12.786], [1.255, 9.416, 13.423], [1.236, 1.844, 13.686], [1.33, 5.505, 13.781], [5.145, 5.512, 14.641], [3.173, 3.62, 14.513], [3.292, 7.409, 14.234], [3.012, 11.299, 14.652], [5.09, 9.387, 14.668], [5.055, 1.768, 15.029], [0.373, 3.678, 15.664], [0.361, 7.461, 15.447], [0.38, 11.165, 15.656], [2.364, 1.866, 16.342], [2.403, 5.578, 16.154], [2.374, 9.251, 16.108], [4.434, 3.768, 16.866], [4.446, 7.427, 16.708], [4.44, 11.124, 16.877], [6.483, 1.824, 17.55], [6.515, 5.603, 17.43], [6.514, 9.263, 17.447], [2.014, 3.739, 18.132], [2.039, 7.428, 18.039], [2.022, 11.129, 18.096], [3.765, 1.824, 18.864], [3.784, 5.589, 18.856], [3.773, 9.272, 18.841], [5.712, 3.732, 19.195], [5.704, 7.43, 19.152], [5.719, 11.131, 19.193], [1.196, 1.824, 20.003], [1.19, 5.591, 19.993], [1.198, 9.272, 19.988], [3.167, 3.71, 20.822], [3.162, 7.427, 20.813], [3.158, 11.158, 20.818], [5.097, 1.825, 21.133], [5.096, 5.58, 21.152], [5.088, 9.282, 21.143], [0.355, 3.711, 21.906], [0.354, 7.428, 21.921], [0.357, 11.156, 21.898], [2.346, 1.836, 22.475], [2.349, 5.576, 22.494], [2.346, 9.276, 22.49], [4.444, 3.713, 23.188], [4.437, 7.431, 23.213], [4.447, 11.172, 23.166], [6.482, 1.83, 23.803], [6.481, 5.578, 23.851], [6.478, 9.284, 23.829], [2.005, 3.731, 24.354], [2.002, 7.406, 24.4], [2.011, 11.164, 24.302]]}, "structure_relaxed_in_r2scan": {"lattice_angstrom": [[6.478, 0.0, 0.0], [0.0, 11.219, 0.0], [-0.505, -4.145, 41.031]], "species": ["Ga", "Ga", "Ga", "Ti", "Ti", "Ti", "Ga", "Ga", "Ga", "Ti", "Ti", "Ti", "Ga", "Ga", "Ga", "Ti", "Ti", "Ti", "O", "O", "O", "Ti", "O", "O", "O", "O", "O", "Zn", "Zn", "Zn", "Zn", "Zn", "Zn", "Zn", "O", "O", "O", "O", "O", "O", "O", "O", "Zn", "Zn", "Zn", "Zn", "Zn", "Zn", "Zn", "Zn", "O", "O", "O", "O", "O", "O", "O", "O", "Zn", "Zn", "Zn", "Zn", "Zn", "Zn", "Zn", "Zn", "O", "O", "O", "O", "O", "O", "O", "O", "Zn", "Zn", "Zn", "Zn", "Zn", "Zn", "Zn", "Zn", "O", "O", "O", "O", "O", "O", "O", "O", "Zn", "Zn", "Zn", "Zn", "Zn", "Zn", "Zn", "Zn", "O", "O", "O", "O", "O", "O", "O", "O", "Zn", "Zn", "Zn", "Zn", "Zn", "Zn", "Zn", "Zn", "O", "O", "O", "O", "O", "O", "O", "O", "Zn", "Zn", "Zn", "Zn", "Zn", "Zn", "Zn", "Zn", "Zn", "Zn", "Zn", "O", "O", "O", "O", "Zn", "O", "Zn", "Zn", "Zn", "O", "Zn", "O", "O", "O", "O", "O", "Ti", "Ti", "O", "Ti", "Ti", "O", "O", "O", "O", "Ti", "Ga", "Ti", "Ga", "Ga", "Ti", "Ti", "Ga", "Ga", "Ga", "Ga", "Ti", "Ti", "Ti", "Ga", "Ga", "Ti", "Ti", "Ti", "Ga", "Ga", "Ga", "Ga", "Ga", "Ga", "Ga", "Ga", "Ga", "Ti", "Ti", "Ti", "Ga", "Ga", "Ga", "Ti", "Ti", "Ti", "Ga", "Ga", "Ga", "Ti", "Ti", "Ti", "Ga", "Ga", "Ga", "Ti", "Ti", "Ti", "Ga", "Ga", "Ga", "Ga", "Ga", "Ga", "Ga", "Ga", "Ga", "Ti", "Ti", "Ti"], "cartesian_positions_angstrom": [[4.238, 5.938, -15.904], [4.22, 9.667, -15.766], [4.224, 2.151, -15.822], [6.176, 4.035, -15.486], [6.225, 7.812, -15.416], [6.194, 0.293, -15.329], [1.66, 5.911, -14.722], [1.651, 2.181, -14.685], [1.666, 9.646, -14.457], [3.49, 4.106, -13.961], [3.553, 7.715, -13.774], [3.468, 0.348, -13.699], [5.458, 5.888, -13.664], [5.482, 9.639, -13.495], [5.392, 2.263, -13.516], [0.807, 4.072, -12.553], [0.989, 7.342, -12.293], [0.677, 0.792, -12.233], [2.756, 4.104, -12.214], [2.808, 7.476, -12.081], [2.676, 0.575, -11.941], [3.149, 2.424, -11.471], [0.707, 5.621, -11.36], [1.129, 2.533, -11.24], [0.735, 8.558, -10.936], [6.085, 0.157, -10.905], [4.597, 3.073, -10.548], [3.664, 7.384, -10.214], [4.711, 9.974, -10.234], [2.2, 9.625, -10.076], [4.483, 5.016, -9.956], [2.053, 5.351, -9.923], [6.061, 1.947, -9.964], [5.989, 7.407, -9.891], [1.661, 10.243, -8.264], [1.586, 4.694, -8.136], [4.916, 10.278, -8.23], [6.439, 1.881, -8.119], [3.209, 1.85, -8.192], [4.852, 4.675, -8.038], [0.018, 7.47, -8.02], [3.234, 7.502, -8.077], [1.648, 2.782, -7.587], [3.272, 0.022, -7.618], [0.059, 11.185, -7.601], [4.746, 2.778, -7.502], [1.633, 8.428, -7.468], [4.835, 8.46, -7.465], [-0.014, 5.581, -7.432], [3.226, 5.643, -7.427], [0.022, -0.004, -5.595], [3.252, 11.207, -5.592], [1.612, 2.8, -5.568], [6.475, 5.606, -5.474], [4.847, 2.792, -5.517], [3.229, 5.612, -5.479], [1.62, 8.429, -5.502], [4.862, 8.432, -5.502], [4.874, 10.318, -4.92], [1.637, 10.309, -4.917], [6.479, 1.861, -4.934], [4.853, 4.653, -4.899], [3.219, 1.849, -4.929], [1.614, 4.643, -4.9], [6.48, 7.488, -4.902], [3.241, 7.495, -4.897], [4.858, 10.284, -2.929], [1.619, 10.284, -2.929], [6.478, 1.87, -2.929], [4.858, 4.675, -2.929], [3.239, 1.87, -2.929], [1.619, 4.675, -2.929], [6.478, 7.48, -2.929], [3.239, 7.48, -2.929], [0.0, 0.0, -2.296], [3.239, 11.219, -2.296], [1.619, 2.805, -2.296], [6.478, 5.61, -2.296], [4.858, 2.805, -2.296], [3.239, 5.61, -2.296], [1.619, 8.415, -2.296], [4.858, 8.415, -2.296], [0.0, 0.0, -0.316], [3.239, 11.219, -0.316], [1.619, 2.805, -0.316], [6.478, 5.61, -0.316], [4.858, 2.805, -0.316], [3.239, 5.61, -0.316], [1.619, 8.415, -0.316], [4.858, 8.415, -0.316], [4.858, 10.284, 0.316], [1.619, 10.284, 0.316], [6.478, 1.87, 0.316], [4.858, 4.675, 0.316], [3.239, 1.87, 0.316], [1.619, 4.675, 0.316], [6.478, 7.48, 0.316], [3.239, 7.48, 0.316], [4.858, 10.284, 2.296], [1.619, 10.284, 2.296], [6.478, 1.87, 2.296], [4.858, 4.675, 2.296], [3.239, 1.87, 2.296], [1.619, 4.675, 2.296], [6.478, 7.48, 2.296], [3.239, 7.48, 2.296], [0.0, 0.0, 2.929], [3.239, 11.219, 2.929], [1.619, 2.805, 2.929], [6.478, 5.61, 2.929], [4.858, 2.805, 2.929], [3.239, 5.61, 2.929], [1.619, 8.415, 2.929], [4.858, 8.415, 2.929], [-0.02, -0.033, 4.867], [3.227, 11.245, 4.953], [1.57, 2.834, 4.908], [6.496, 5.623, 4.925], [4.823, 2.842, 4.873], [3.272, 5.602, 4.967], [1.643, 8.408, 4.92], [4.866, 8.44, 4.925], [4.844, 10.298, 5.563], [1.598, 10.281, 5.495], [6.447, 1.884, 5.602], [4.89, 4.667, 5.701], [3.194, 1.927, 5.506], [1.63, 4.677, 5.566], [6.484, 7.501, 5.527], [3.266, 7.491, 5.549], [-0.275, 5.476, 7.784], [6.431, 0.436, 7.542], [3.288, 5.703, 8.055], [0.012, 7.448, 7.528], [3.284, 7.594, 7.556], [3.278, 2.038, 7.535], [1.492, 10.36, 7.509], [5.119, 2.894, 7.572], [1.642, 4.773, 7.657], [1.591, 8.454, 8.137], [3.155, 0.112, 7.932], [4.946, 8.462, 8.242], [4.866, 10.378, 7.595], [1.848, 2.985, 8.466], [4.814, 5.724, 9.267], [-0.135, 2.259, 9.014], [1.862, 8.491, 10.113], [3.043, 11.118, 9.895], [5.355, 8.962, 10.18], [4.776, 10.7, 10.543], [5.079, 5.598, 11.03], [2.092, 2.892, 10.496], [0.417, 2.251, 10.754], [1.719, 10.18, 10.871], [3.96, 6.98, 11.995], [6.66, 0.25, 10.869], [6.051, 3.938, 11.271], [0.138, 6.698, 11.448], [1.969, 7.34, 11.691], [2.921, 4.213, 11.831], [5.517, 8.24, 11.963], [3.774, 1.588, 12.629], [3.575, 9.846, 12.648], [5.691, 3.343, 13.053], [5.936, 11.344, 12.86], [1.189, 9.267, 13.488], [1.274, 1.835, 13.746], [1.348, 5.393, 13.745], [5.177, 5.485, 14.61], [3.228, 3.555, 14.504], [3.296, 7.37, 14.173], [3.022, 11.238, 14.658], [5.11, 9.303, 14.67], [5.072, 1.721, 15.063], [0.397, 3.641, 15.695], [0.355, 7.389, 15.464], [0.39, 11.102, 15.672], [2.38, 1.816, 16.34], [2.428, 5.546, 16.138], [2.374, 9.193, 16.125], [4.44, 3.712, 16.877], [4.437, 7.377, 16.693], [4.452, 11.07, 16.899], [6.497, 1.774, 17.572], [6.5, 5.559, 17.437], [6.521, 9.204, 17.472], [2.018, 3.711, 18.128], [2.05, 7.371, 18.061], [2.027, 11.071, 18.103], [3.761, 1.779, 18.883], [3.78, 5.539, 18.872], [3.776, 9.221, 18.851], [5.708, 3.701, 19.223], [5.701, 7.377, 19.178], [5.719, 11.072, 19.22], [1.197, 1.776, 20.028], [1.195, 5.545, 20.031], [1.21, 9.217, 20.018], [3.174, 3.667, 20.839], [3.176, 7.376, 20.821], [3.175, 11.099, 20.823], [5.114, 1.777, 21.169], [5.109, 5.532, 21.196], [5.103, 9.226, 21.18], [0.36, 3.67, 21.95], [0.36, 7.38, 21.974], [0.353, 11.093, 21.95], [2.344, 1.781, 22.508], [2.356, 5.53, 22.536], [2.365, 9.226, 22.529], [4.432, 3.665, 23.22], [4.421, 7.366, 23.251], [4.421, 11.116, 23.192], [6.465, 1.79, 23.837], [6.468, 5.526, 23.9], [6.442, 9.222, 23.879], [1.992, 3.674, 24.388], [1.98, 7.367, 24.432], [1.98, 11.107, 24.341]]}}], "notes_on_the_results": {"notes": ["in cell 1 one or more of the contact's atoms have at least four O neighbours, as in their oxide, which the mixed layer's thickness can miss; the barrier is that of this reacted interface", "in cell 1 the two interfaces together hold much more O than the semiconductor's formula gives, as the search could add and remove atoms; a real contact with less O to draw on could have another barrier", "at electron barriers under 0.37 eV the Fermi level is inside r²SCAN's own conduction band, whose electrons may hold the barrier up", "a negative interface energy may mean that the two crystals gain by reacting, or may come from where a free chemical potential was put in its range. The barrier is that of the arrangements found, and another search could give a different one", "the search could add or remove atoms at the chemical potentials given, as if from a reservoir, and the interface energy includes what that gained; had the two crystals been their only source, with pure elements left over, the same cells would give 0.61 J/m², or less if those elements reacted in turn"]}, "run_times": ["structure search with the learned potential PET-MAD (219 atoms): 1,989 s on 16 vCPUs (AMD EPYC).", "r²SCAN relaxation in our DFT code (219 atoms): 646 s on 16 vCPUs (AMD EPYC).", "r²SCAN single point in our DFT code (219 atoms): 1,153 s on 16 vCPUs (AMD EPYC)."]}